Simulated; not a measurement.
{"formula": "GaAlV2O6", "space_group": "R3", "property": "relaxed structure and formation energy", "method": {"name": "r²SCAN+U (U = 1 eV on V)", "program": "dft", "known_error": "On oxides and halides with a U in our tests, it missed measured formation enthalpies by 0.03 eV per atom and volumes by 1% on average. Its competing phases and elements may have used any of our builds. Put on one zero, their energies agreed within 0.13 meV per atom in nine of ten, but about one magnetic run in fifty ended in another state."}, "notes": ["A learned potential took the relaxation's first steps, and DFT finished it. No distortion of lower symmetry was looked for, except any that an order of spins or orbitals brings, so the crystal may be unstable against one.", "The hull is built from a list of measured and predicted phases of these elements, in the same method. Most of those were relaxed by a learned potential and then loosely by DFT, which in a few left the potential's cell as it was.", "The energies of the metals with a U, and of O₂, F₂ and Cl₂, each have a shift that is fitted to measured formation enthalpies.", "A label such as V1 counts that element's sites, in the structure's order.", "Our list of phases has no other structure of this formula, so none was compared.", "In our tests on oxides, the gap in r²SCAN with a U missed measured ones by 0.5 eV on average, and was about as often too wide as too narrow.", "r²SCAN+U can choose the wrong magnetic order, or give one to a crystal that really has none."], "caution": "Some of these results are doubtful; see the notes after them.", "structure": {"cell": {"a": 4.989, "c": 13.447}, "sites": [["Ga", "3a", 0, 0, 0], ["Al", "3a", 0, 0, 0.4948], ["V", "3a", 0, 0, 0.2885], ["V", "3a", 0, 0, 0.7922], ["O", "9b", 0.0339, 0.3472, 0.5589], ["O", "9b", 0.0414, 0.678, 0.062]], "relaxed_in": "r²SCAN+U (U = 1 eV on V)", "before_relaxation": {"source": "a calculated one from the Alexandria database", "space_group": "R3", "cell": {"a": 5.062, "c": 13.665}, "sites": [["Ga", "3a", 0, 0, 0], ["Al", "3a", 0, 0, 0.494], ["V", "3a", 0, 0, 0.2876], ["V", "3a", 0, 0, 0.7917], ["O", "9b", 0.0336, 0.3458, 0.557], ["O", "9b", 0.0423, 0.6782, 0.0605]]}}, "values": {"formation_energy_eV_per_atom": -2.609, "energy_above_hull_meV_per_atom": 48, "band_gap_eV": 1.3, "gap_is_direct": false, "least_direct_gap_eV": 1.33, "density_g_per_cm3": 5.06, "volume_Å3_per_atom": 9.66, "magnetic_order": "ferromagnetic", "kind_of_order_is_decided_in_this_method": true, "net_moment_μB_per_formula_unit": 4.0, "dimensions_of_bonding": 3, "is_polar": true, "nearest_neighbours_Å": {"Al–O": 1.86, "Ga–O": 1.91, "V–O": 1.99}, "neighbours": {"Ga": "6 O (3 at 1.91 and 3 at 2.12 Å)", "Al": "6 O (3 at 1.86 and 3 at 2.00 Å) [AlO₆ octahedron, angles 80 to 100°]", "V1": "6 O (3 at 1.99 and 3 at 2.07 Å) [VO₆ octahedron, angles 77 to 103°]", "V2": "6 O (3 at 1.99 and 3 at 2.05 Å) [VO₆ octahedron, angles 82 to 103°]", "O1": "1 Al at 1.86 Å, 2 V at 1.99 and 2.05 Å and 1 Ga at 2.12 Å", "O2": "1 Ga at 1.91 Å, 2 V at 1.99 and 2.07 Å and 1 Al at 2.00 Å"}, "shortest_distances_of_other_pairs_Å": {"Al–V": 2.77, "Ga–V": 2.79, "Ga–Al": 3.61, "V–V": 3.62}, "lowest_mixture_of_other_formulas": [{"formula": "GaVO3", "space_group": "C2/c", "share_of_atoms": 0.5, "formation_energy_eV_per_atom": -2.356, "structure_is_from": "our own calculations"}, {"formula": "Al2O3", "space_group": "R-3c", "share_of_atoms": 0.25, "formation_energy_eV_per_atom": -3.397, "structure_is_from": "the Materials Project"}, {"formula": "V2O3", "space_group": "C2/c", "share_of_atoms": 0.25, "formation_energy_eV_per_atom": -2.517, "structure_is_from": "the Materials Project"}], "energy_above_that_mixture_meV_per_atom": 48}, "notes_on_the_results": {"notes": ["Through its 6 O, Ga shares a face with 1 V, edges with 3 V, and corners with 6 Al and 3 V. Through its 6 O, Al shares a face with 1 V, edges with 3 V, and corners with 6 Ga and 3 V. Through its 6 O, V1 shares a face with 1 Al, edges with 3 Ga, and corners with 3 Al and 6 V (V–O–V 127 to 130°). Through its 6 O, V2 shares a face with 1 Ga, edges with 3 Al, and corners with 3 Ga and 6 V (V–O–V 127 to 130°).", "The formation energy is relative to α-Ga, fcc Al, V's fitted energy and O₂'s fitted energy.", "Occupations of the d shells' natural orbitals, out of 1 for each spin, with U = 1 eV on V: V1, majority 0.98 × 2, 0.25 × 2, 0.13 and minority 0.21 × 2, 0.09, 0.07 × 2; V2, majority 0.98 × 2, 0.26 × 2, 0.12 and minority 0.21 × 2, 0.09, 0.07 × 2.", "The electrons with a U may settle in several states, and this is the lowest that a search found in this cell.", "The band gap is indirect, from a point near k = (0, 0, 0.67) to Γ. Both edges of the gap belong to the majority spin. The least direct gap within one spin lies at a point near k = (0, 0, 0.33). Here k is in the reciprocal axes of the conventional cell."]}, "run_times": {"relaxation_and_ground_state": ["The learned potential PET-OMat, first guess at the structure, which DFT may not use (10 atoms): 12 s on 4 vCPUs (AMD EPYC).", "r²SCAN+U single point, 13 runs: from 9 s (10 atoms, 4×4×4 k-mesh, light settings) to 36 s (10 atoms, 432 k-points, spin-polarised) on 4 vCPUs (AMD EPYC), summing to 4.4 min.", "r²SCAN+U single point, 4 runs (spin-polarised): from 12 s (40 atoms, 16 k-points, light settings) to 2.6 min (40 atoms, 128 k-points) on 16 vCPUs, summing to 3.6 min.", "r²SCAN+U search for the lowest filling of the orbitals, 2 runs (10 atoms, 3×3×3 k-mesh, spin-polarised, light settings): 6 to 21 s each on 4 vCPUs (AMD EPYC).", "r²SCAN+U relaxation, 3 runs (spin-polarised): from 10 s (10 atoms, 98 k-points, 6 steps) to 5.1 min (40 atoms, 128 k-points, 5 steps) on 16 vCPUs (AMD EPYC), summing to 8.0 min.", "r²SCAN+U single point with band energies, 3 runs (10 atoms, 8×8×8 k-mesh, spin-polarised): from 11 s (bands at 11 k-points) to 14 s (bands at 14 k-points) on 16 vCPUs (AMD EPYC), summing to 37 s.", "Together these used 3.6 vCPU-hours."]}}